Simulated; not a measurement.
{"property": "capture of carriers at a defect's level", "host": "Hf₀.₅Zr₀.₅O₂ in hafnia's polar orthorhombic form, with Hf and Zr in alternate (001) planes", "formula": "HfZrO4", "space_group": "Pc", "defect": "Al on a site of Zr next to Ga on a site of Hf", "symbol": "Al_Zr–Ga_Hf", "level": "(+1/0)", "series": ["Capture at the levels of Al_Zr–Ga_Hf in Hf₀.₅Zr₀.₅O₂ in hafnia's polar orthorhombic form, with Hf and Zr in alternate (001) planes", "Capture at the (+1/0) level of Al_Zr in Hf₀.₅Zr₀.₅O₂ in hafnia's polar orthorhombic form, with Hf and Zr in alternate (001) planes, alone and with a neighbouring defect", "Capture at the (+1/0) level of Ga_Hf in Hf₀.₅Zr₀.₅O₂ in hafnia's polar orthorhombic form, with Hf and Zr in alternate (001) planes, alone and with a neighbouring defect"], "method": "Every value is calculated by DFT, and not measured, in our plane-wave PAW DFT code. Each is under its method's name: the screened hybrid HSE06; DD-r²SCAN, which is r²SCAN with a share of 1/ε∞ = 0.205 of unscreened exact exchange; the middle-range hybrid HISS; or plain r²SCAN, whose gap is too narrow. The cell has 144 sites, on r²SCAN's lattice, with one mean-value k-point and smooth cutoffs centred on 510 eV (HSE06 and HISS) and 540 eV (DD-r²SCAN and r²SCAN). Each charge's start came from a search of many sites, shapes and spins in r²SCAN and HSE06, on an earlier build. HSE06 relaxed those starts. To find two states that a downhill path joins, one charge's structure is then given the other charge and relaxed. Each method relaxed both states at those spins, and followed each along the line through the minima, with closed shells kept unpolarised. Lower electronic states were searched for at both minima's structures, and not at the other points. The points take a looser SCF tolerance than the default, which moved a test's energy by under 0.2 meV. Where the carrier leaves its orbital on the defect, the difference of the two curves is extended as a straight line. Levels have Kumagai and Oba's correction (Phys. Rev. B 89, 195205), and count from that method's own band edges. The ions beyond the cell are added, as a second vibration that a point charge displaces, to the relaxation energies, Huang–Rhys factors, light, barriers and cross-sections. Cross-sections follow Alkauskas, Yan and Van de Walle (Phys. Rev. B 90, 075202), on each method's anharmonic curves. All take HSE06's electron–phonon coupling with the bands within 26 meV of the edge, uncorrected for the cell's charge, and a point charge's Sommerfeld factor at HSE06's harmonic mean mass. That analysis is by our own code. There is no spin–orbit coupling, dispersion term, vibrational entropy or narrowing of the gap by vibrations.", "lab_check": {"result": "This kind missed most of the marks that were set before it was compared with measurements. Only its levels passed. The figures are HSE06's, mostly for Si, Ge and GaN, and no gate oxide or silicon nitride was checked.", "levels": "Passed in HSE06 and DD-r²SCAN, and missed in the other two. 55 of 57 were found, and missed by 0.13 eV on average (10% of the gap), and by up to 0.67. DD-r²SCAN's missed by 0.13, HISS's by 0.18 and r²SCAN's by 0.28. Differences within a host missed by 0.14 eV, which is 90% of their mean size, though those over 0.2 eV had the right sign in 93% of pairs. The only three in oxides (Ga₂O₃ and ZnO) were all about 0.4 eV too shallow (34 to 71% of their depth). HSE06's gaps of GaN and AlN are 8% too narrow, and the other hybrids' 5 to 16% too wide. Oxides' gaps may be further off.", "relaxation_energies": "Missed. 20 were too large by 0.17 eV on average (53% of the measured mean), as an offset and not a factor, and the other hybrids' were larger still. In GaN about 0.07 eV of that comes from how the measured ones are defined. Changes within a host were good to 28%, and those over 0.1 eV had the right sign in 96% of pairs. Ten phonon energies were 37% too low, largely as they leave out the ions beyond the cell.", "light": "Missed. All 16 energies were too low, by 0.45 eV on average (17%; DD-r²SCAN's missed by 12% and HISS's by 11%) and by up to 1.3 in ZnO, though changes over 0.2 eV within a host all had the right sign. Ten widths in GaN were within 11% on average, but their order was unreliable.", "cross_sections": "Missed badly. 30 of 44 got a value. The 16 that release under three times their relaxation energy were off by a median factor of 10, and by up to 10⁵. The other 14 were off by a median factor of about 6,000, and by up to 10¹⁰ or more, nearly all too low, as were all 7 at attractive centres.", "barriers": "Missed. The cross-sections' own had a value for only 11, which missed by 0.02 eV on average, or as much as their size. Of the 16 classical barriers on the curves, 8 were under 0.1 eV, and the rest were 0.12 to 2.3 eV. So a high barrier or a small cross-section here doesn't show that the real capture is slow."}, "known_error": "A random sample, of 69 levels of 25 defects, was repeated in HSE06 in a cell about twice as large, at one k-point. In gaps over 2 eV the levels moved by 0.3% of the gap on average, the relaxation energies by 1.5% of their mean and the barriers by 5% of theirs. In narrower gaps those were 1.3%, 7% and 27%, the last mostly in a few cases. Cross-sections typically moved under twofold, but at worst by over 10⁵ (in Ge). By the later, fuller set of those repeats, about one in nine distances between the minima, and one in seven Huang–Rhys factors, moved by 10% or more. Searching 26 crossings in all coordinates changed their barriers by about 20% of their mean, and lowered 5 by over 0.1 eV. In a small cell, VASP's HSE06 repeated 172 sums of the two relaxation energies to 0.3% of their mean in the wider gaps, and to 0.5% in the narrower. In one more it ended in another electronic state, and was 55% higher. A barrier that rests on an extended curve is rough. Searching 61 defects again, with three times the random moves, found a lower state at 7 of their 183 stable charges (4%).", "definitions": "Q is the mass-weighted distance along the straight line from the higher charge's minimum (x = 0) to the lower's (x = 1). A charge's relaxation energy is its energy at the other's structure above its own minimum. Its phonon energy is from the cell's curvature along Q about that minimum, and its Huang–Rhys factor counts the phonons in its relaxation. A barrier on the curves is the least classical energy at which the two states meet, with the carrier at its band's edge. Tunnelling or a crossing off the line can make a real activation energy far lower, and a repulsive centre's field adds to it. Marcus's is (released − λ)²/4λ, for the mean relaxation energy λ, where the two are within twofold. A capture is inverted if it releases more than the final charge's relaxation energy. Light's energies are vertical ones, between the level and that band's edge. They're given where they lie in the gap and both charges keep the carrier on the defect, and don't show that it glows. A width is at half height, for a Gaussian. It takes one vibration along the line for all those in the cell, and so is narrower than they would give wherever soft and stiff ones both take part. A cross-section is for direct capture by many phonons alone, into one final structure, and is the coefficient over √(3kT/m), with the density-of-states mass. It leaves out capture through excited or hydrogen-like states, other vibrations, Auger capture and light, so a real one can be far larger. The carrier is taken to be in its band, though many oxides trap holes by themselves. A host's atom between the sites, with an empty site beside it, has sometimes just swung aside by about 1 Å, with its bonds whole. A small v is a vacancy.", "notes_with_values_in_HSE06_unless_they_name_another_method": ["In this host HSE06 traps a hole with no defect, about 0.35 eV from its band's edge. So a defect binds one only by as much as its level is deeper than that.", "Some of these results are doubtful; see the notes after them."], "band_gap_eV": {"HSE06": 5.62, "DD-r²SCAN": 6.33, "HISS": 6.49, "r²SCAN": 4.47}, "level_above_valence_band_eV": {"HSE06": 0.83, "DD-r²SCAN": 1.26, "HISS": 1.38, "r²SCAN": 0.19}, "distance_between_the_minima_u½Å": {"HSE06": 3.71, "DD-r²SCAN": 3.91, "HISS": 4.18, "r²SCAN": 3.07}, "longest_move_of_an_atom_Å": {"HSE06": 0.3, "DD-r²SCAN": 0.32, "HISS": 0.35, "r²SCAN": 0.23}, "part_of_each_relaxation_energy_from_ions_beyond_the_cell_eV": 0.29, "states": [{"charge": 1, "net_spin_μB": 1, "structure_in_HSE06": "One Al lies 0.47 Å from a 7-fold site of Zr, with 6 O at 1.83 to 2.22 Å. One Ga lies 0.33 Å from a 7-fold site of Hf, with 6 O at 1.96 to 2.11 Å. Those two atoms are 3.31 Å apart. Of the host's other atoms, these have drawn together: O–O from 2.73 to 1.47 Å. Of the host's other atoms, these have drawn apart: O–Zr from 2.16 to 3.29 Å.", "relaxation_is_a_rough_one_from_an_extended_curve_in": "HSE06, DD-r²SCAN and r²SCAN", "relaxation_energy_eV": {"HSE06": 1.24, "DD-r²SCAN": 1.41, "HISS": 1.57, "r²SCAN": 0.91}, "phonon_energy_meV": {"HSE06": 26, "DD-r²SCAN": 27, "HISS": 27, "r²SCAN": 25}, "Huang_Rhys_factor": {"HSE06": 40.0, "DD-r²SCAN": 46.0, "HISS": 51.0, "r²SCAN": 28.0}}, {"charge": 0, "net_spin_μB": 0, "structure_in_HSE06": "One O lies between the sites, with 1 O at 1.46 Å, 1 Al at 1.89 Å and 1 Hf at 2.33 Å. One Al lies 0.47 Å from a 7-fold site of Zr, with 6 O at 1.83 to 2.26 Å. One Ga lies on a 7-fold site of Hf, with 6 O at 1.94 to 2.42 Å. A 3-fold site of O is empty, 1.02 Å from the O, 2.45 Å from the Al and 3.90 Å from the Ga.", "relaxation_energy_eV": {"HSE06": 1.51, "DD-r²SCAN": 1.56, "HISS": 1.65, "r²SCAN": 1.31}, "phonon_energy_meV": {"HSE06": 29, "DD-r²SCAN": 29, "HISS": 28, "r²SCAN": 32}, "Huang_Rhys_factor": {"HSE06": 45.0, "DD-r²SCAN": 48.0, "HISS": 52.0, "r²SCAN": 35.0}}], "electron_capture": {"reaction": "Al_Zr–Ga_Hf(+1) + e⁻ → Al_Zr–Ga_Hf(0)", "centre": "attractive", "energy_released_eV": {"HSE06": 4.79, "DD-r²SCAN": 5.07, "HISS": 5.11, "r²SCAN": 4.28}, "barrier_on_the_curves_eV": {"HSE06": "over 2.5", "DD-r²SCAN": "over 2.5", "HISS": "over 2.5"}, "Marcus's_barrier_eV": {"HSE06": 2.12, "DD-r²SCAN": 2.16, "HISS": 1.9, "r²SCAN": 2.27}, "emitted_light_eV": {"HSE06": 3.28, "DD-r²SCAN": 3.51, "HISS": 3.46, "r²SCAN": 2.97}, "its_width_at_0_K_eV": {"HSE06": 0.55, "DD-r²SCAN": 0.55, "HISS": 0.55, "r²SCAN": 0.57}, "doubts_on_the_cross_section": "In HSE06 the capture releases over three times its relaxation energy, where one vibration gives far too little, and other routes usually take over. An attractive centre often captures much faster through its hydrogen-like states.", "direct_multiphonon_cross_section_at_300_K_cm²": {"HSE06": "under 1e-24", "DD-r²SCAN": "under 1e-24", "HISS": "under 1e-24", "r²SCAN": "under 1e-24"}, "in_HSE06": {"coupling_eV_per_u½Å": 0.0061, "coupling_taken_at": "Al_Zr–Ga_Hf(+1)", "Sommerfeld_factor_at_300_K": 9.2}}, "hole_capture": {"reaction": "Al_Zr–Ga_Hf(0) + h⁺ → Al_Zr–Ga_Hf(+1)", "centre": "neutral", "energy_released_eV": {"HSE06": 0.83, "DD-r²SCAN": 1.26, "HISS": 1.38, "r²SCAN": 0.19}, "barrier_rests_on_an_extended_curve_in": "HSE06, DD-r²SCAN, HISS and r²SCAN", "barrier_on_the_curves_eV": {"HSE06": 0.04, "DD-r²SCAN": 0.0, "HISS": 0.01}, "Marcus's_barrier_eV": {"HSE06": 0.05, "DD-r²SCAN": 0.01, "HISS": 0.01, "r²SCAN": 0.19}, "absorbed_light_that_frees_the_carrier_eV": {"HSE06": 2.34, "DD-r²SCAN": 2.82, "HISS": 3.03, "r²SCAN": 1.5}, "doubts_on_the_cross_section": "A value over 1.7e-14 cm² passes what s-wave scattering allows at 300 K, so it only shows that the capture is very fast.", "direct_multiphonon_cross_section_at_300_K_cm²": {"HSE06": 7.4e-15, "DD-r²SCAN": 3.1e-14, "HISS": 2.8e-14, "r²SCAN": 5.7e-17}, "its_range_among_the_hybrids_in_decades": 0.6, "in_HSE06": {"coupling_eV_per_u½Å": 0.029, "coupling_taken_at": "Al_Zr–Ga_Hf(+1)", "Sommerfeld_factor_at_300_K": 1.0, "coefficient_at_300_K_cm³_per_s": 5.5e-08, "cross_section_cm²": {"150 K": 7.4e-15, "450 K": 7.3e-15}, "its_activation_energy_near_300_K_eV": 0.0}}, "agreement_between_methods": {"the_level_lies": {"in the gap's lower half": "HSE06, DD-r²SCAN, HISS and r²SCAN"}, "the_lower_barrier_on_the_curves_is": {"the hole's": "HSE06, DD-r²SCAN, HISS and r²SCAN"}, "the_electron's_capture_is": {"inverted": "HSE06, DD-r²SCAN, HISS and r²SCAN"}, "the_hole's_capture_is": {"not inverted": "HSE06, DD-r²SCAN, HISS and r²SCAN"}, "range_of_λ_among_the_hybrids_as_percent_of_its_mean": 16}, "atoms_in_HSE06": {"orbital_that_takes_the_carrier": "By Löwdin's projections at x = 0.5 and one k-point, which can make like atoms differ, it has 64% on O9 (mostly p), 12% on O8 (mostly p) and 8% on O12 (mostly p), and 3% on the half of the atoms that is furthest from the defect.", "bonds_and_near_distances_that_change_most_Å_from_+1_to_0": ["O5–Ga1 2.053 → 2.419", "O9–Hf1 2.404 → 2.148", "Zr1–O9 2.340 → 2.138", "O14–Zr1 2.231 → 2.359", "O9–Ga1 2.060 → 1.937", "O12–Hf2 2.229 → 2.136"], "columns": "atom | place at x = 0, in Å from the defect's middle | move to x = 1, in Å | moments at x = 0 and 1, in μB | Bader charges likewise", "nearest_atoms": ["Al1 | 0.93 0.05 1.37 | -0.01 0.02 -0.01 | 0.00 0.00 | 2.59 2.59", "Ga1 | -0.93 -0.05 -1.37 | -0.17 -0.19 -0.15 | 0.00 0.00 | 2.05 2.03", "O1 | 2.37 0.84 2.18 | 0.00 0.00 0.00 | 0.00 0.00 | -1.50 -1.50", "O2 | -0.19 1.20 2.34 | -0.01 0.00 0.03 | 0.00 0.00 | -1.47 -1.47", "O3 | 1.07 -1.44 0.23 | -0.03 0.03 -0.04 | 0.00 0.00 | -0.81 -0.81", "O4 | 0.52 -1.11 2.81 | -0.01 -0.01 -0.03 | 0.00 0.00 | -1.47 -1.48", "O5 | 0.21 1.10 -0.10 | 0.01 0.05 0.06 | 0.00 0.00 | -1.47 -1.47", "O6 | -0.20 1.19 -2.69 | -0.06 -0.07 0.02 | 0.00 0.00 | -1.38 -1.38", "O7 | -2.40 0.80 -0.38 | -0.01 -0.03 -0.02 | 0.00 0.00 | -1.36 -1.36", "O8 | 0.38 -1.24 -2.35 | 0.06 -0.02 -0.06 | 0.10 0.00 | -1.29 -1.34", "O9 | -2.02 -1.57 -2.25 | -0.08 -0.16 -0.01 | 0.77 0.00 | -0.85 -1.35", "O10 | -0.39 -1.32 0.23 | -0.03 0.02 -0.07 | 0.00 0.00 | -0.79 -0.78", "O11 | -2.93 1.00 -2.93 | -0.01 -0.01 0.00 | 0.01 0.00 | -1.33 -1.34", "O12 | -4.62 -1.20 -2.27 | -0.12 0.01 -0.01 | 0.06 0.00 | -1.35 -1.38", "Zr1 | -1.49 -2.84 -4.14 | -0.02 0.06 0.12 | 0.00 0.00 | 2.74 2.75", "Hf1 | -3.87 -2.88 -1.46 | 0.07 0.08 -0.05 | 0.00 0.00 | 2.77 2.78", "O13 | 3.06 -1.79 -2.24 | 0.03 -0.01 -0.01 | 0.01 0.00 | -1.38 -1.39", "Hf2 | -6.45 -0.17 -1.51 | -0.02 0.00 -0.01 | 0.00 0.00 | 2.78 2.78", "O14 | 0.09 -3.85 -5.35 | 0.03 -0.01 0.01 | 0.00 0.00 | -1.38 -1.38"]}, "curves_in_HSE06": {"columns": "x | Q in u½Å | the cell's energy in eV above its own minimum, of Al_Zr–Ga_Hf(+1) | of Al_Zr–Ga_Hf(0). Brackets mark a point that the curve leaves out, as one charge's electrons are changing their state there or before it, and a dash one that wasn't obtained.", "points": ["-1.25 | -4.62 | 2.670 | 6.600", "-0.98 | -3.62 | 1.454 | 4.849", "-0.68 | -2.53 | 0.638 | 3.412", "-0.36 | -1.34 | 0.162 | 2.217", "0.00 | 0.00 | 0.000 | 1.221", "0.25 | 0.93 | 0.068 | 0.706", "0.50 | 1.85 | 0.262 | 0.325", "0.75 | 2.78 | 0.555 | 0.084", "1.00 | 3.71 | (0.846) | 0.000", "1.33 | 4.91 | (1.027) | 0.159", "1.62 | 6.02 | – | 0.623", "1.91 | 7.09 | – | 1.425", "2.20 | 8.16 | – | 2.628"]}, "host_crystal": {"primitive_cell_Å": ["0.0000 5.0511 0.0000", "-0.0077 0.0000 5.0781", "5.2654 0.0000 -0.0080"], "supercell_matrix": [[-2, 1, -1], [1, -2, -1], [-1, -2, 1]], "nearest_image_Å": 12.5, "means_over_directions_in_r²SCAN": {"optical_permittivity": 4.88, "static_permittivity": 23.6, "mean_longitudinal_optical_phonon_meV": 83}, "masses_of_one_band_and_valley_in_HSE06": {"electron": {"density_of_states": 1.8, "harmonic_mean": 1.8}, "hole": {"density_of_states": 2.5, "harmonic_mean": 1.7}}}, "notes_on_the_results": {"notes_with_values_in_HSE06_unless_they_name_another_method": ["In HISS the carrier changes its orbital on the defect between the minima. The curves keep to one orbital, so barriers beyond that change are less sure."]}, "run_times": ["HSE06 relaxation and search for lower electronic states in our DFT code, 3 runs (144 atoms): 30 to 33 s each on one H100.", "HSE06 in our DFT code: both charges' relaxations, the points of both curves, and the searches for lower electronic states (144 atoms): 227 s on one H100.", "HSE06 relaxation of the perfect supercell, and band edges in the primitive cell, in our DFT code (144 atoms): 24 s on one H200.", "HSE06 electron–phonon couplings with the band edges in our DFT code (144 atoms): 152 s on one H100.", "DD-r²SCAN in our DFT code: both charges' relaxations, the points of both curves, and the searches for lower electronic states (144 atoms): 328 s on one H100.", "DD-r²SCAN relaxation of the perfect supercell, and band edges in the primitive cell, in our DFT code (144 atoms): 24 s on one H200.", "HISS in our DFT code: both charges' relaxations, the points of both curves, and the searches for lower electronic states (144 atoms): 295 s on one H100.", "HISS relaxation of the perfect supercell, and band edges in the primitive cell, in our DFT code (144 atoms): 34 s on one H200.", "r²SCAN in our DFT code: both charges' relaxations, the points of both curves, and the searches for lower electronic states (144 atoms): 986 s on 32 vCPUs (Intel Xeon 6975P-C).", "r²SCAN relaxation of the perfect supercell, and band edges in the primitive cell, in our DFT code (144 atoms): 17 s on 32 vCPUs (AMD EPYC)."]}